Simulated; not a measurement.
{"material": "A free film of monoclinic (P2₁/c) Hf0.5Zr0.5O2 with (-111) faces, 6 layers of cations thick, at its crystal's own lattice, bare, doped with 1 × (2 Ga for Hf and 1 O vacancy) in the cell", "series": ["A free film of monoclinic (P2₁/c) Hf0.5Zr0.5O2 with (-111) faces, 6 layers of cations thick, at its crystal's own lattice, bare, doped with 1 × (a dopant's neutral group) in the cell. What changes is the dopant.", "A free film of a compound in the phase monoclinic (P2₁/c) with (-111) faces, 6 layers of cations thick, at its crystal's own lattice, bare, doped with 1 × (2 Ga for the host's cation and 1 O vacancy) in the cell. What changes is the compound.", "A free film of Hf0.5Zr0.5O2, 6 layers of cations thick, with 4 in each, at its crystal's own lattice, doped with 1 × (2 Ga for Hf and 1 O vacancy) in the cell. What changes is the phase and its face."], "method": "Plane-wave PAW DFT in VASP 6.6.1, with static nuclei and a 600 eV cutoff, on a neutral periodic film of Zr12Hf10Ga2O47 with 14 Å of vacuum and a dipole correction. It was cut from the crystal's r²SCAN+rVV10 structure (indexed on a cell of 5.107, 5.209 and 5.268 Å at 90.0°, 99.2° and 90.0°), with a face of 6.726 × 7.295 Å at 63.6°. Hf and Zr fill alternate planes, which cross the film. Energies are on a 1×2 k-mesh that is shifted off Γ. Levels are on a 2×2 one with Γ, which can miss a band's edge, and so are HSE06's energies, as differences from r²SCAN+rVV10's. One-shot HSE06 is HSE06's energy and levels on r²SCAN+rVV10's orbitals, without self-consistency. There is no vibrational energy, substrate or electrode. The cell has 24 cation sites, 4 in each layer, so the dopants aren't dilute. At each depth the learned potential PET-MAD, with an electrostatic term of ours, searched their sites and surroundings, from the undoped film's r²SCAN+rVV10 structure. The dopants stay in the named layers of cations, or for an anion beside them, and anything that only balances their charge may lie about a layer further. The middle is only 2 layers under a face's, so it isn't the bulk. It is both central layers, which dopants may share, so the sign of the vacuum's step there can depend on which the search took. A dopant may also take a Zr's place, and that Zr then takes a nearby Hf's in its layer. r²SCAN+rVV10 relaxed the lowest few, with every atom free and steps from PET-MAD, and the other functionals' values are single points on the lowest that keeps the phase, or failing that the lowest. For the solution energy the undoped film takes up 2 cations of β-Ga2O3 and gives off 2 cations of monoclinic HfO2. By our own mark, a doped film keeps its phase if the bonds of the half of its cations that lie furthest from the dopants are, as vectors, within 0.16 Å of the undoped film's on average.", "known_errors": ["r²SCAN+rVV10's segregation energies, against 4 estimated from annealed surfaces (Y in ZrO2 and Al2O3, Ca in MgO and Mg in Al2O3): 143% off on average (our mark is 50%), and 3 are too large in size; 4 of 4 have the right sign. This missed our marks. Their trends across dopants, and the solution energies, are unchecked.", "The crystals' ionisation energies in HSE06, one-shot or self-consistent, against 9 from photoemission on oxides and GaN: 7% off on average (our mark is 10%), and 3 are too large in size; the changes between them are 71% off (mark 50%), and 24 of 27 go the right way. This missed our marks.", "A search with twice the effort, from another seed, found a lower form, by over 0.05 eV a cell, in 3 of 35 of the dopants' depths that keep their phase. The largest gain was 1.05 eV a cell, or 70% of their mean solution energy.", "In PBEsol, Quantum ESPRESSO's energies for each area differ from VASP's by 1.1% on average, in 82 of our bare films.", "On average over the 306 of our bare Hf0.5Zr0.5O2 films that had both, one-shot HSE06 differs from self-consistent HSE06 by 0.2% in the energy for each area, +0.05 eV (+0.6%) in the ionisation energy and +0.13 eV (+2.4%) in the gap.", "A dopant's own empty level may be further off. One-shot gaps are wider than self-consistent ones by 10% in TiO2, 32% in CeO2, and within 5% of them in our other compounds that had both.", "A doped film often has several nearly tied forms, and which is lowest can change the vacuum's step by 1 eV, or as much as its whole size."], "doubts": ["Some of these results are doubtful; see the notes after them."], "thickness_at_the_crystal's_density_nm": 1.89, "segregation_energy_eV_per_Ga": {"about": "The film's energy with the dopants there, over that with them in its middle.", "in the top layer": {"r²SCAN+rVV10": -0.831, "r²SCAN": -0.784, "PBEsol": -0.757, "LDA": -0.803, "one-shot HSE06": -0.778, "methods_agree_on_the_sign": "yes"}, "in the second layer": {"r²SCAN+rVV10": -0.321, "r²SCAN": -0.254, "PBEsol": -0.261, "LDA": -0.367, "one-shot HSE06": -0.238, "methods_agree_on_the_sign": "yes"}}, "about_the_edges": "Against the vacuum beside each face. The film's own edges are its last filled and first empty levels, wherever in the film they lie.", "the_undoped_film's_own_edges_eV": {"r²SCAN+rVV10": {"top": {"ionisation_energy": 6.82, "electron_affinity": 2.87}, "bottom": {"ionisation_energy": 6.84, "electron_affinity": 2.89}, "gap": 3.95}, "one-shot HSE06": {"top": {"ionisation_energy": 7.57, "electron_affinity": 2.43}, "bottom": {"ionisation_energy": 7.59, "electron_affinity": 2.44}, "gap": 5.15}}, "about_the_sites": "Coordinations are Hoppe's effective ones, with their weighted bond lengths, and charges are Bader's. A vacancy's place is the undoped film's O site that is left over when the others are paired with the doped film's anions. Those often move so that two or more sites share the vacancy, and another of them, a few Å away, could then as well have been given.", "with_the_dopants": {"in the top layer": {"search": "PET-MAD relaxed 814 starts, of which 0 left the phase, and r²SCAN+rVV10 relaxed 3. Of PET-MAD's starts, 7 came from the forms that like dopants or hosts take. The others ended +0.06 and +0.06 eV from this one.", "r²SCAN+rVV10_change_in_the_bonds_far_from_them_A": 0.0, "that_change_in_each_layer_from_the_top_A": [0.75, 0.09, 0.02, 0.01, 0.0, 0.0], "solution_energy_eV_per_Ga": {"r²SCAN+rVV10": 0.489, "r²SCAN": 0.481, "PBEsol": 0.46, "LDA": 0.505, "one-shot HSE06": 0.474, "methods_agree_on_the_sign": "yes"}, "change_from_the_undoped_film_in_the_top's_vacuum_over_the_bottom's_eV": {"r²SCAN+rVV10": 0.17, "r²SCAN": 0.17, "PBEsol": 0.16, "LDA": 0.15}, "the_film's_own_edges_eV": {"r²SCAN+rVV10": {"top": {"ionisation_energy": 6.99, "electron_affinity": 3.09}, "bottom": {"ionisation_energy": 6.84, "electron_affinity": 2.93}, "gap": 3.9}, "one-shot HSE06": {"top": {"ionisation_energy": 7.74, "electron_affinity": 2.64}, "bottom": {"ionisation_energy": 7.59, "electron_affinity": 2.49}, "gap": 5.1}}, "r²SCAN+rVV10_sites": [{"what": "Ga", "depth_under_the_top_layer_A": 0.26, "coordination": 3.9, "bond_A": 1.884, "bader_charge_e": 1.89}, {"what": "Ga", "depth_under_the_top_layer_A": -0.12, "distances_to_those_before_A": [3.43], "coordination": 4.0, "bond_A": 1.873, "bader_charge_e": 1.91}, {"what": "O vacancy", "depth_under_the_top_layer_A": -1.34, "distances_to_those_before_A": [3.36, 2.13]}]}, "in the second layer": {"search": "PET-MAD relaxed 824 starts, of which 0 left the phase, and r²SCAN+rVV10 relaxed 3. Of PET-MAD's starts, 9 came from the forms that like dopants or hosts take. The others ended +0.10 and +0.14 eV from this one.", "r²SCAN+rVV10_change_in_the_bonds_far_from_them_A": 0.07, "that_change_in_each_layer_from_the_top_A": [0.92, 0.56, 0.21, 0.11, 0.06, 0.04], "solution_energy_eV_per_Ga": {"r²SCAN+rVV10": 0.998, "r²SCAN": 1.011, "PBEsol": 0.956, "LDA": 0.942, "one-shot HSE06": 1.013, "methods_agree_on_the_sign": "yes"}, "change_from_the_undoped_film_in_the_top's_vacuum_over_the_bottom's_eV": {"r²SCAN+rVV10": -0.05, "r²SCAN": -0.05, "PBEsol": -0.05, "LDA": -0.05}, "the_film's_own_edges_eV": {"r²SCAN+rVV10": {"top": {"ionisation_energy": 6.76, "electron_affinity": 2.78}, "bottom": {"ionisation_energy": 6.82, "electron_affinity": 2.84}, "gap": 3.97}, "one-shot HSE06": {"top": {"ionisation_energy": 7.51, "electron_affinity": 2.33}, "bottom": {"ionisation_energy": 7.57, "electron_affinity": 2.39}, "gap": 5.18}}, "r²SCAN+rVV10_sites": [{"what": "Ga", "depth_under_the_top_layer_A": 2.77, "coordination": 5.0, "bond_A": 1.948, "bader_charge_e": 2.0}, {"what": "Ga", "depth_under_the_top_layer_A": 2.94, "distances_to_those_before_A": [3.13], "coordination": 4.2, "bond_A": 1.884, "bader_charge_e": 1.96}, {"what": "O vacancy", "depth_under_the_top_layer_A": -0.63, "distances_to_those_before_A": [4.88, 4.63]}]}, "in the middle": {"search": "PET-MAD relaxed 895 starts, of which 15 left the phase, and r²SCAN+rVV10 relaxed 3. Of PET-MAD's starts, 9 came from the forms that like dopants or hosts take. The others ended +0.03 and +0.06 eV from this one.", "r²SCAN+rVV10_change_in_the_bonds_far_from_them_A": 0.06, "that_change_in_each_layer_from_the_top_A": [0.13, 0.21, 0.52, 0.08, 0.04, 0.02], "solution_energy_eV_per_Ga": {"r²SCAN+rVV10": 1.32, "r²SCAN": 1.265, "PBEsol": 1.217, "LDA": 1.309, "one-shot HSE06": 1.251, "methods_agree_on_the_sign": "yes"}, "change_from_the_undoped_film_in_the_top's_vacuum_over_the_bottom's_eV": {"r²SCAN+rVV10": 0.13, "r²SCAN": 0.13, "PBEsol": 0.12, "LDA": 0.11}, "the_film's_own_edges_eV": {"r²SCAN+rVV10": {"top": {"ionisation_energy": 6.92, "electron_affinity": 3.11}, "bottom": {"ionisation_energy": 6.8, "electron_affinity": 3.0}, "gap": 3.8}, "one-shot HSE06": {"top": {"ionisation_energy": 7.67, "electron_affinity": 2.65}, "bottom": {"ionisation_energy": 7.55, "electron_affinity": 2.53}, "gap": 5.02}}, "r²SCAN+rVV10_sites": [{"what": "Ga", "depth_under_the_top_layer_A": 6.19, "coordination": 4.3, "bond_A": 1.923, "bader_charge_e": 1.94}, {"what": "Ga", "depth_under_the_top_layer_A": 5.9, "distances_to_those_before_A": [3.5], "coordination": 5.0, "bond_A": 1.958, "bader_charge_e": 1.95}, {"what": "O vacancy", "depth_under_the_top_layer_A": 6.01, "distances_to_those_before_A": [2.22, 2.4]}]}}, "r²SCAN+rVV10_structure_with_the_dopants_in_the_top_layer": {"cell_A": [[6.726, 0.0, 0.0], [3.239, 6.537, 0.0], [0.0, 0.0, 32.0]], "fractional_positions": {"O": "0.7629 0.0011 0.7805; 0.4498 0.5462 0.7747; 0.1013 0.0812 0.7595; 0.8812 0.4900 0.7556; 0.4606 0.2046 0.7291; 0.0583 0.7217 0.7205; 0.4598 0.8025 0.7131; 0.7798 0.2478 0.6933; 0.1403 0.3558 0.6785; 0.7149 0.8874 0.6726; 0.3923 0.5307 0.6564; 0.1225 0.9078 0.6471; 0.7948 0.5578 0.6307; 0.3592 0.0781 0.6253; 0.7134 0.1960 0.6136; 0.0944 0.6082 0.5914; 0.4551 0.7304 0.5805; 0.0099 0.2546 0.5744; 0.6972 0.9005 0.5596; 0.4199 0.2758 0.5462; 0.0987 0.9258 0.5327; 0.6619 0.4472 0.5266; 0.0156 0.5698 0.5142; 0.4020 0.9688 0.4936; 0.7594 0.0966 0.4822; 0.3157 0.6221 0.4754; 0.0023 0.2671 0.4616; 0.7253 0.6408 0.4471; 0.4041 0.2913 0.4344; 0.9660 0.8140 0.4281; 0.3199 0.9382 0.4158; 0.7048 0.3364 0.3949; 0.0670 0.4610 0.3839; 0.6196 0.9896 0.3769; 0.3103 0.6317 0.3638; 0.0307 0.0090 0.3489; 0.7130 0.6584 0.3358; 0.2708 0.1824 0.3290; 0.6261 0.2944 0.3168; 0.0206 0.6984 0.2972; 0.3716 0.8348 0.2864; 0.9235 0.3605 0.2801; 0.6059 0.0014 0.2569; 0.3378 0.3618 0.2461; 0.0295 0.0348 0.2365; 0.5700 0.5444 0.2334; 0.9450 0.6742 0.2195", "Zr": "0.7100 0.2859 0.7566; 0.7431 0.8111 0.7404; 0.0396 0.6685 0.6543; 0.9878 0.2163 0.6409; 0.3400 0.0380 0.5561; 0.2987 0.5886 0.5425; 0.6447 0.4042 0.4576; 0.6027 0.9535 0.4441; 0.9500 0.7722 0.3591; 0.9068 0.3239 0.3460; 0.2482 0.1385 0.2640; 0.1998 0.6887 0.2464", "Ga": "0.2518 0.7920 0.7501; 0.1586 0.2913 0.7381", "Hf": "0.5072 0.2236 0.6639; 0.4760 0.7714 0.6493; 0.8146 0.5911 0.5640; 0.7731 0.1402 0.5507; 0.1199 0.9570 0.4655; 0.0784 0.5070 0.4523; 0.4241 0.3230 0.3677; 0.3876 0.8687 0.3530; 0.7361 0.6879 0.2647; 0.6887 0.2465 0.2558"}}, "notes_on_the_results": {"doubts": ["With the dopants in the second layer, the O vacancy has ended at or partly at the top face, so the values there include its own segregation."]}, "run_times": ["a crystal's r²SCAN+rVV10 relaxation in VASP, with steps from PET-MAD, 3 runs (10 to 12 atoms): 255 to 542 s each on 16 vCPUs (AMD EPYC).", "a search of the faces with the learned potential PET-MAD, 2 runs (72 atoms): 281 to 416 s each on 16 vCPUs (AMD EPYC, Intel Xeon).", "a film's r²SCAN+rVV10 relaxation in VASP, with steps from PET-MAD, 11 runs (71 to 72 atoms): 932 to 2,563 s each on 16 vCPUs (AMD EPYC, Intel Xeon).", "a search of the dopants' sites with the learned potential PET-MAD, 12 runs (71 atoms): 264 to 544 s each on 32 vCPUs (AMD EPYC, Intel Xeon).", "a search of the dopants' sites with the learned potential PET-MAD, 5 runs (71 atoms): 24 to 124 s each on 8 vCPUs (AMD EPYC, Intel Xeon).", "a film's single points in VASP, in r²SCAN+rVV10, r²SCAN, PBEsol and the LDA, with Bader's charges by critic2, 4 runs (71 to 72 atoms): 1,475 to 2,242 s each on 16 vCPUs (AMD EPYC).", "a film's one-shot HSE06 single point in VASP, after one in r²SCAN+rVV10, 4 runs (71 to 72 atoms): 952 to 1,615 s each on 32 vCPUs (AMD EPYC).", "a crystal's single points in VASP, in r²SCAN+rVV10, r²SCAN, PBEsol and the LDA, with Bader's charges by critic2 (12 atoms): 233 s on 8 vCPUs (AMD EPYC).", "a crystal's one-shot HSE06 single point in VASP, after one in r²SCAN+rVV10, 3 runs (10 to 12 atoms): 135 to 269 s each on 8 vCPUs (AMD EPYC).", "a crystal's single points in VASP, in r²SCAN+rVV10, r²SCAN, PBEsol and the LDA, with Bader's charges by critic2, 2 runs (10 to 12 atoms): 176 to 196 s each on 16 vCPUs (AMD EPYC)."]}